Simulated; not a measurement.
{"formula": "LiAl2PN4", "space_group": "I-42m", "property": "effective masses", "method": {"name": "r²SCAN without spin–orbit coupling or phonons, as the bare bands' conductivity masses, averaged over each edge's carriers at 300 K", "program": "The DFT code and BoltzTraP2 26.3.1", "known_error": "In our tests against HSE06 with spin–orbit coupling, r²SCAN's mean masses were 8% off for the electrons of 12 semiconductors and 13% off for the holes of nine, which were mostly too light."}, "notes": ["A carrier's mass is the harmonic mean over directions.", "The distance to the next band is the least at one k-point, among the states within 0.1 eV of the edge.", "Coordinates of k are in the reciprocal axes of the conventional cell.", "The remaining notes are on the crystal's structure and ground state.", "The gap in r²SCAN is typically 20 to 30% too narrow, by our tests."], "structure": {"cell": {"a": 4.465, "c": 7.878}, "sites": [["Li", "2a", 0, 0, 0], ["Al", "4d", 0, 0.5, 0.25], ["P", "2b", 0, 0, 0.5], ["N", "8i", 0.2121, 0.2121, 0.3778]], "relaxed_in": "r²SCAN", "starting_structure": "a calculated one from the Alexandria database"}, "values": {"electron_mass_mₑ": 0.41, "electron_masses_by_direction_mₑ": {"in the ab plane": 0.41, "along c": 0.4}, "electron_density_of_states_mass_mₑ": 0.4, "effective_density_of_conduction_states_at_300_K_per_cm3": 6.5e+18, "conduction_bottom_at": "Γ", "distance_to_the_next_conduction_band_eV": 1.63, "hole_mass_mₑ": 1.7, "hole_masses_by_direction_mₑ": {"in the ab plane": 1.6, "along c": 2.2}, "hole_density_of_states_mass_mₑ": 4.6, "effective_density_of_valence_states_at_300_K_per_cm3": 2.5e+20, "valence_top_at": "near k = (0.6, 0, 0)", "distance_to_the_next_valence_band_eV": 0.66}, "ground_state": {"method": "r²SCAN", "program": "dft", "energy_above_hull_meV_per_atom": 3, "magnetic_order": "none"}, "run_times": {"this_property": ["r²SCAN single point with band energies, 7 runs (8 atoms, 5×5×5 k-mesh): from 3 s (bands at 1 k-point) to 21 s (bands at 320 k-points) on 4 vCPUs (Intel Xeon), summing to 75 s.", "BoltzTraP2, band interpolation and Boltzmann transport (8 atoms, 3 bands, 588 irreducible k-points): 33 s on 4 vCPUs (Intel Xeon).", "Together these used 7.2 vCPU-minutes."]}}